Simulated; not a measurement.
{"fragment": "CH3O", "formula": "CH3O", "covered_by": "Cl*, 6 in the cell, or 6.0 a nm²", "face": "Rh(111)", "about": "Part of a network of reactions for the thermal atomic layer deposition of Rh on itself. The slab was cut from the crystal at rev-vdW-DF2's lattice (a = 3.811 Å), and is 6.6 Å thick, with its lowest 50% of atoms held. In rev-vdW-DF2's tests of this slab with Cl, CO and an adatom, a finer k-mesh than the energies' moved an energy of adsorption by up to 0.01 eV (0.6%), a wider cell (where the site was the same) by 0.04 eV (2.1%), and more held layers by 0.06 eV (3.0%), where the percentages are of those energies' mean size. The clean slab has no moment in rev-vdW-DF2, but r²SCAN+rVV10 has a magnetic state that is 3 meV an atom lower, which isn't used.", "method": "Plane-wave PAW DFT in our DFT code. rev-vdW-DF2 made the structures and vibrations, from starts that learned potentials proposed, and r²SCAN+rVV10, optB88-vdW and RPBE are single points on those structures. optB88-vdW is close kin to rev-vdW-DF2, so their agreement shows little. RPBE has no dispersion, so it binds large fragments too weakly, to the slab and to each other. A star marks what is adsorbed. Energies are electronic, with no zero-point energy unless they say so. PET-MAD ran with D3 dispersion. The slab is Rh64, with its lowest 32 atoms held, in a cell of 1.01 nm² by 22.5 Å, with a dipole correction. Its k-mesh is 2×2 shifted for structures and 3×3 shifted for energies, which are extrapolated from a Gaussian smearing of 0.2 eV. Each energy had a search for lower electronic states. rev-vdW-DF2's also tested for a magnet, and the other methods have spin only where it found one. In a bond or a structure the slab's atoms are marked (s) and the layer's (l), and z is from the slab's highest atom under the layer alone. Atoms count as bonded within 1.22 times the sum of their covalent radii plus 0.1 Å, and hollows of different stacking aren't told apart. Wavenumbers are with the slab held still, so by the reduced mass the stretch of a bond to one of its atoms is too low, by up to about half where that atom is much the lighter. The layer is held still too, so the stretch of a heavy atom's bond to one of its light atoms can be several times too low. The layer's copies are spectators, and whatever the equation names is added to them. Every structure has that same count, which stay whole on the slab but are arranged anew, and its energy is taken against the layer alone, as its own search arranged it, which needn't be the lowest way. What is added can squeeze the spectators into the rest of a small cell, which can cost more than on a wide face at this coverage. Only a metal atom that is added, bare or in a complex, may bond to spectators, and not if one of its ligands is their like. Any other bond to one counts as another species, and so as another step. Whether such a layer would form, or last at a process's temperature, isn't tested here.", "the_layer_alone_in_rev-vdW-DF2": {"copies_by_their_bonds": {"Cl to 3 Rh": 4, "Cl to 2 Rh": 2}}, "known_errors": ["Against 9 binding energies of H, O and small molecules on Ru, Rh and Ir, derived from measurements, the mean absolute error was 0.33 eV (29% of the mean size) in rev-vdW-DF2, 0.49 (43%) in r²SCAN+rVV10, 0.33 (29%) in optB88-vdW and 0.29 (25%) in RPBE. In rev-vdW-DF2, all of them were too strong. RPBE's error is mostly that of NH₃ and two alkanes, which it binds too weakly or not at all. In rev-vdW-DF2, 7 differences between them of over 0.2 eV (0.61 on average) were 25% off, and 100% had the right sign. So rev-vdW-DF2 missed our pass mark (0.2 eV and 25%, with differences under 50% off and 85% right in sign). Trends between faces are barely tested. No measured case had a halogen, a precursor or a large ligand, or was on Mo or a compound.", "That check is of clean faces. Among spectators only two values were checked, water's binding among O on Ru and CO's barrier to burning among O on Rh (with 0.44 of a layer, against the measured 0.5), and the mean absolute error was 0.18 eV (20% of the mean size) in rev-vdW-DF2, 0.33 (37%) in r²SCAN+rVV10, 0.18 (21%) in optB88-vdW and 0.27 (30%) in RPBE. These are too few for a pass.", "A lower arrangement may exist. A fragment that is no step's reactant has seldom had such a start.", "Of 161 random states and tops on covered faces, a search twice as long from another seed found one lower by over 0.1 eV for 29 (18%), by 1.12 eV at most, and only a higher one for 25. It found one for 1 of the 2 that had none.", "In 14 random cases with no spin in the narrower cells, VASP's r²SCAN+rVV10 gave the saddles' heights over their two ends within 0.008 eV of this program's on average (1.0% of their mean size), and 0.04 eV at worst."], "search": "The learned potential PET-MAD relaxed 72 starts, and then 32 changes to the lowest. Some were set aside, as it bonded to a spectator (5 starts); it broke up (4 starts). Another learned potential relaxed the lowest again. DFT relaxed 5 of the proposed structures.", "reaction": "CH4(g) + H2O(g) → CH3O* + 1.5 H2(g)", "its_energy_eV": {"covered": {"rev-vdW-DF2": 1.26, "r²SCAN+rVV10": 1.26, "optB88-vdW": 1.11, "RPBE": 2.15, "range": "1.04 eV, 72% of their mean size (0.15 eV without RPBE)", "signs": "agree"}, "clean": {"rev-vdW-DF2": 0.84, "r²SCAN+rVV10": 0.79, "optB88-vdW": 0.76, "RPBE": 1.68}}, "rise_from_the_clean_face_eV": {"rev-vdW-DF2": 0.42, "r²SCAN+rVV10": 0.46, "optB88-vdW": 0.35, "RPBE": 0.48, "range": "0.13 eV, 30% of their mean size (0.11 eV without RPBE)", "signs": "agree"}, "in_rev-vdW-DF2": {"bonded": "O to 3 Rh", "bonded_on_the_clean_face": "O to 3 Rh", "bonds_to_the_slab_Å": {"O5–Rh(s)": [2.06, 2.15, 2.21]}, "own_bonds_Å": {"C1–H2": 1.1, "C1–H3": 1.1, "C1–H4": 1.1, "C1–O5": 1.43}, "bader_charge_e": -0.37, "bader_charges_e": {"C1": 0.46, "H2": 0.04, "H3": 0.05, "H4": 0.04, "O5": -0.97}, "work_function_eV": {"the_layer_alone": 5.45, "with_it": 5.22}, "wavenumbers_cm-1": "92 123 135 253 298 367 967 1112 1118 1396 1417 1419 2928 3006 3013", "to_the_nearest_spectators_Å": ["H3–Cl(l) 2.90", "H2–Cl(l) 3.18", "O5–Cl(l) 3.30"], "structure_Å": "C1 0.00 0.00 2.85; H2 -0.06 1.07 3.12; H3 0.89 -0.46 3.32; H4 -0.91 -0.53 3.18; O5 0.12 -0.12 1.43; Rh(s) 0.19 -1.86 0.07; Rh(s) -1.14 0.53 -0.06; Rh(s) 1.54 0.57 -0.03; Cl(l) 3.45 -0.48 1.98; Cl(l) -0.52 4.00 1.99; Cl(l) 0.97 -3.24 2.06"}, "run_times": ["a search for a fragment's layers with the learned potential PET-MAD (80 atoms): 1,320 s on 16 vCPUs (AMD EPYC).", "anneals by molecular dynamics, and relaxations with a learned potential, and not DFT (70 atoms): 82 s on one shared H100.", "relaxations with a learned potential, and not DFT, 2 runs (70 to 75 atoms): 1 to 2 s each on one shared H100.", "rev-vdW-DF2 relaxation of a slab in our DFT code, 9 runs (70 to 75 atoms): 43 to 162 s each on 16 vCPUs (AMD EPYC, Intel Xeon).", "rev-vdW-DF2 single point on a slab in our DFT code, with a search for lower electronic states, 3 runs (70 to 75 atoms): 22 to 661 s each on 16 vCPUs (AMD EPYC, Intel Xeon).", "a search for a fragment's poses with the learned potential PET-MAD (69 atoms): 113 s on 16 vCPUs (AMD EPYC).", "a search for a fragment's poses among spectators with the learned potential PET-MAD (75 atoms): 325 s on 16 vCPUs (AMD EPYC).", "r²SCAN+rVV10 single point on a slab in our DFT code, with a search for lower electronic states, 2 runs (70 to 75 atoms): 106 to 124 s each on 16 vCPUs (AMD EPYC).", "optB88-vdW single point on a slab in our DFT code, with a search for lower electronic states, 2 runs (70 to 75 atoms): 40 to 68 s each on 16 vCPUs (AMD EPYC, Intel Xeon).", "RPBE single point on a slab in our DFT code, with a search for lower electronic states, 2 runs (70 to 75 atoms): 27 to 222 s each on 16 vCPUs (AMD EPYC, Intel Xeon).", "rev-vdW-DF2 force constants of an adsorbate by finite differences in our DFT code (75 atoms): 724 s on 16 vCPUs (Intel Xeon)."]}